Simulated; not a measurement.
{"formula": "La3IrPt2Sn3", "space_group": "P-62m", "property": "Mössbauer parameters", "of": {"nucleus": "119Sn"}, "method": {"name": "r²SCAN", "program": "dft", "known_error": "In our tests its isomer shifts missed 27 measured ones by 0.12 mm/s on average, and its splittings were typically a quarter off, and too large for tin(II)."}, "notes": ["The parameters are for atoms at rest. Velocities are for the γ ray of 23.87 keV. The splitting has the sign of eQVzz, for the excited level's tabulated quadrupole moment Q of −132 mb (Stone, IAEA, INDC(NDS)-0833, 2021).", "The isomer shift is against CaSnO₃ or SnO₂, from the density at the nucleus by a straight line that is fitted to the measured shifts of 27 sites. How well it ranks similar crystals hasn't been tested.", "Spin–orbit coupling is left out, which can move the gradients at and beside Ir, Pt and Sn. In our tests it moved some heavy elements' by next to nothing, and Bi's in Bi₂Se₃ by over half."], "structure": {"cell": {"a": 7.663, "c": 4.184}, "sites": [["La", "3f", 0.4133, 0, 0], ["Ir", "1a", 0, 0, 0], ["Pt", "2d", "1/3", "2/3", 0.5], ["Sn", "3g", 0.7563, 0, 0.5]], "relaxed_in": "r²SCAN", "starting_structure": "a calculated one from the Open Quantum Materials Database"}, "values": {"sites": {"Sn": {"isomer_shift_mm_per_s": 1.76, "quadrupole_splitting_mm_per_s": 0.82, "Vzz_1e21_V_per_m2": -9.3, "asymmetry": 0.63, "Vzz_axis": "along c"}}}, "ground_state": {"method": "r²SCAN", "program": "dft", "energy_above_hull_meV_per_atom": 0, "magnetic_order": "none"}, "notes_on_the_results": {"notes": ["By Löwdin's projections, Sn's valence shell holds 1.37 s and 2.85 p electrons, of which the p orbital along the axis of Vzz holds 1.01 electrons, and the two across it 0.92 each on average. These counts move charge from anions to cations, so they compare only between sites with like neighbours, and to about 0.03 electron. In our tests an imbalance of under 0.2 electron followed the gradient poorly. In a few test crystals an s electron was worth about +3.6 mm/s of shift, and a p electron −0.4."]}, "run_times": {"this_property": ["r²SCAN single point with electric field gradients (9 atoms, 2,420 k-points): 22 s on 16 vCPUs (AMD EPYC).", "r²SCAN single point with electric field gradients (9 atoms, 1,215 k-points): 51 s on 4 vCPUs (AMD EPYC).", "r²SCAN single point (9 atoms, 588 k-points): 45 s on 4 vCPUs (AMD EPYC).", "Together these used 12 vCPU-minutes."]}}